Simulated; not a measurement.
{"formula": "URu2Si2", "space_group": "I4/mmm", "property": "relaxed structure and ground state", "method": {"name": "BLYP", "program": "dft", "in_general": "The crystal is relaxed with density functional theory in a plane-wave PAW code, using BLYP, a GGA functional, with spin. DFT starts from a learned potential's guess (PET-MAD or PET-OMat) where that lies near the starting structure, and from the starting structure too where the guess goes far. A few collinear magnetic orders are tried wherever a moment survives, and the relaxation keeps the starting symmetry unless such an order lowers it. All this is at 0 K, for perfectly ordered crystals, without zero-point energy, spin–orbit coupling, a Hubbard U or long-range dispersion forces.", "caveats": ["The moments on uranium are the spins alone, without the orbital moment, which opposes the spin and is usually as large or larger. The real moments on uranium, and their order, may be quite different, and in many such metals they vanish.", "Spin–orbit coupling, which is left out, splits the 5f bands of uranium, and DFT can miss strong correlation in them, so the real states at the Fermi level may be quite different."]}, "notes": ["The moments on uranium are the spins alone, without the orbital moment, which opposes the spin and is usually as large or larger. The real moments on uranium, and their order, may be quite different, and in many such metals they vanish.", "Uranium has no stable isotope, so this crystal is radioactive."], "values": {"volume_Å3_per_atom": 17.38, "density_g_per_cm3": 9.48, "formation_energy_eV_per_atom": -0.612, "band_gap_eV": 0.0, "magnetic_order": "antiferromagnetic", "net_spin_moment_μB_per_formula_unit": 0.0, "largest_atomic_spin_moment_μB": 2.03}, "structure": {"cell": {"a": 4.233, "c": 9.699}, "sites": [["U", "2a", 0, 0, 0], ["Ru", "4d", 0, 0.5, 0.25], ["Si", "4e", 0, 0, 0.3711]], "relaxed_in": "BLYP", "starting_structure": "a measured one from the Crystallography Open Database", "before_relaxation": {"space_group": "I4/mmm", "cell": {"a": 4.13, "c": 9.6}, "sites": [["U", "2a", 0, 0, 0], ["Ru", "4d", 0, 0.5, 0.25], ["Si", "4e", 0, 0, 0.371]]}}, "measured": ["Measured at an unlisted temperature: a = 4.130 Å and c = 9.600 Å (Burlet et al., Journal of Magnetism and Magnetic Materials 108, 202, 1992; COD 1539916). The relaxed volume is 6.1% larger. In the measured cell, the relaxed fractional coordinates put every atom within 0.01 Å of its measured place."], "notes_on_the_results": {"notes": ["Relaxed URu₂Si₂: space group I4/mmm, 5 atoms in the primitive cell, 17.38 Å³ per atom, 9.48 g/cm³", "Neighbours: U has 8 Ru at 3.22 Å and 8 Si at 3.24 Å [2 more Si at 3.60 Å]. Ru has 4 Si at 2.42 Å, 4 Ru at 2.99 Å and 4 U at 3.22 Å. Si has 4 Ru at 2.42 Å, 1 Si at 2.50 Å and 4 U at 3.24 Å [1 more U at 3.60 Å].", "Formation energy: −0.612 eV per atom, from α-U (space group Cmcm), hcp Ru (space group P6_3/mmc) and Si (space group Fd-3m).", "Magnetism: antiferromagnetic, with no net moment. Spins are opposed in all of the U–U pairs at 4.23 Å and in half at 5.70 Å. The spins form alternating (110) layers, 3.0 Å apart. The moments within atomic spheres, whose radii are about 0.4 of each atom's shortest bond and so grow with it, are U ±2.03 μB.", "This is the lowest state found from six collinear starts. On the structure relaxed from parallel spins, rougher runs with fewer k-points give the states these energies in meV per U, by the share of U–U pairs that are opposed: this order (all at 4.23 Å, half at 5.70 Å and none at 5.99 Å), −7.8; parallel, 0; half at 4.23 Å, half at 5.70 Å and all at 5.99 Å, +2.8; half at 4.23 Å, half at 5.70 Å and half at 5.99 Å, +10.7. With each relaxed and with the full k-points, this state lies 7.9 meV per U below parallel spins. The list leaves out further states, from +81 up.", "Band gap (BLYP): none, so it is a metal. The density of states at the Fermi level, averaged over about 0.1 eV, is 0.87 per eV per atom. Spin–orbit coupling, which is left out, splits the 5f bands of uranium, and DFT can miss strong correlation in them, so the real states at the Fermi level may be quite different."]}, "run_times": {"this_calculation": ["BLYP single point, 12 runs: from 3 s (5 atoms, 400 k-points, light settings) to 47 s (10 atoms, 256 k-points, spin-polarised, light settings) on 4 vCPUs, summing to 4.7 min.", "BLYP single point, 2 runs (spin-polarised): 16 s (20 atoms, 108 k-points, light settings) and 26 s (10 atoms, 576 k-points) on 16 vCPUs (AMD EPYC).", "BLYP relaxation (5 atoms, 512 k-points, spin-polarised, 7 steps): 46 s on 4 vCPUs (AMD EPYC).", "BLYP relaxation (10 atoms, 240 k-points, spin-polarised, 4 steps): 37 s on 16 vCPUs (Intel Xeon).", "BLYP single point with band energies (10 atoms, 576 k-points, bands at 231 k-points, spin-polarised): 30 s on 16 vCPUs (AMD EPYC).", "Together these used 51 vCPU-minutes."]}}